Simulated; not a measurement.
{"formula": "HfTi4Ta", "space_group": "C2/m", "property": "relaxed structure and formation energy", "method": {"name": "r²SCAN", "program": "dft", "known_error": "On alloys and other crystals with few anions or none in our tests, it missed measured formation enthalpies by 0.05 eV per atom and volumes by 1.5% on average. Its competing phases and elements may have used any of our builds. Put on one zero, their energies agreed within 0.13 meV per atom in nine of ten, but about one magnetic run in fifty ended in another state."}, "notes": ["A learned potential took the relaxation's first steps, and DFT finished it. No distortion of lower symmetry was looked for, except any that an order of spins or orbitals brings, so the crystal may be unstable against one.", "The values with spin–orbit coupling rest on a further run, with no atom moved and the spins started along c. All the others leave it out.", "The hull is built from a list of measured and predicted phases of these elements, in the same method. Most of those were relaxed by a learned potential and then loosely by DFT, which in a few left the potential's cell as it was.", "In our tests the cohesive energies of 22 transition metals missed by 0.4 eV per atom on average, and a compound carries its elements' errors in proportion.", "The states at the Fermi level are averaged over about 0.1 eV.", "A label such as Ti1 counts that element's sites, in the structure's order.", "The formation energy is relative to hcp Hf, ω-Ti (lower in r²SCAN than its usual form) and bcc Ta.", "Our list of phases has no other structure of this formula, so none was compared.", "r²SCAN can give a metal moments that are too large, or that the real one lacks, and can choose the wrong order."], "caution": "Some of these results are doubtful; see the notes after them.", "values": {"formation_energy_eV_per_atom": 0.089, "energy_above_hull_meV_per_atom": 99, "cohesive_energy_eV_per_atom": 5.42, "band_gap_eV": 0.0, "states_at_fermi_level_per_eV_per_atom": 1.28, "unenhanced_sommerfeld_coefficient_mJ_per_K2_per_mol_of_atoms": 3.03, "density_g_per_cm3": 8.23, "volume_Å3_per_atom": 18.52, "magnetic_order": "antiferromagnetic", "kind_of_order_is_decided_in_this_method": true, "net_moment_μB_per_formula_unit": 0.0, "formation_energy_with_spin_orbit_eV_per_atom": 0.082, "band_gap_with_spin_orbit_eV": 0.0, "states_at_fermi_level_with_spin_orbit_per_eV_per_atom": 1.28, "dimensions_of_bonding": 3, "is_polar": false, "nearest_neighbours_Å": {"Ti–Ti": 2.75, "Ti–Ta": 2.81, "Hf–Ti": 2.96}, "neighbours": {"Hf": "10 Ti (4 at 2.96, 4 at 3.00 and 2 at 3.30 Å), 2 Ta at 3.29 Å and 2 Hf at 3.34 Å", "Ti1": "9 Ti at 2.86 to 3.54 Å, 2 Ta at 2.87 Å and 3 Hf (2 at 3.00 and 1 at 3.30 Å)", "Ti2": "9 Ti at 2.75 to 3.54 Å, 3 Ta (2 at 2.81 and 1 at 3.38 Å) and 2 Hf at 2.96 Å", "Ta": "10 Ti (4 at 2.81, 4 at 2.87 and 2 at 3.38 Å), 2 Hf at 3.29 Å and 2 Ta at 3.34 Å"}, "lowest_mixture_of_other_formulas": [{"formula": "HfTi2", "space_group": "P6/mmm", "share_of_atoms": 0.5, "formation_energy_eV_per_atom": -0.017, "structure_is_from": "OQMD"}, {"formula": "Ti", "share_of_atoms": 0.333}, {"formula": "Ta", "space_group": "P-42_1m", "share_of_atoms": 0.167, "formation_energy_eV_per_atom": -0.01, "lies_below_the_elements_reference": true, "structure_is_from": "the Materials Project"}], "energy_above_that_mixture_meV_per_atom": 99}, "structure": {"cell": {"a": 10.646, "b": 3.337, "c": 6.585, "beta": 108.18}, "sites": [["Hf", "2a", 0, 0, 0], ["Ti", "4i", 0.3261, 0, 0.1803], ["Ti", "4i", 0.3337, 0, 0.6468], ["Ta", "2c", 0, 0, 0.5]], "relaxed_in": "r²SCAN", "before_relaxation": {"source": "a calculated one from the Alexandria database", "space_group": "C2/m", "cell": {"a": 10.678, "b": 3.437, "c": 6.329, "beta": 109.24}, "sites": [["Hf", "2a", 0, 0, 0], ["Ti", "4i", 0.323, 0, 0.1836], ["Ti", "4i", 0.3368, 0, 0.6328], ["Ta", "2c", 0, 0, 0.5]]}}, "notes_on_the_results": {"notes": ["Without a learned potential's first steps, DFT ends in a similar structure, which isn't clearly lower.", "In its magnetic order, a distortion strains the crystal by up to 1.7% and shifts atoms by up to 0.01 Å, which is averaged out in the structure that is given."]}, "run_times": {"relaxation_and_ground_state": ["The learned potential PET-MAD, first guess at the structure, which DFT may not use (6 atoms): 14 s on 4 vCPUs (AMD EPYC).", "r²SCAN single point, 7 runs (6 atoms, spin-polarised): from 48 s (108 k-points) to 5.8 min (288 k-points, light settings) on 4 vCPUs (Intel Xeon), summing to 21 min.", "r²SCAN single point, 8 runs (12 atoms, 144 k-points, spin-polarised, light settings): 19 s to 3.0 min each on 16 vCPUs, summing to 9.7 min.", "r²SCAN relaxation, 7 runs: from 7 s (6 atoms, 392 k-points, 6 steps) to 2.2 min (12 atoms, 210 k-points, spin-polarised, 8 steps) on 16 vCPUs, summing to 3.6 min.", "r²SCAN relaxation (6 atoms, 144 k-points, 4 steps): 12 s on 4 vCPUs (Intel Xeon).", "r²SCAN single point, 18 runs (6 atoms): from 10 s (288 k-points, light settings) to 64 s (288 k-points, spin-polarised, light settings) on 4 vCPUs, summing to 8.5 min.", "r²SCAN single point, 19 runs (spin-polarised): from 10 s (12 atoms, 144 k-points, light settings) to 1.8 min (12 atoms, 432 k-points) on 16 vCPUs, summing to 6.7 min.", "r²SCAN relaxation, with its SCF unconverged (12 atoms, 175 k-points, spin-polarised): 2.7 min on 16 vCPUs (Intel Xeon).", "r²SCAN relaxation (12 atoms, 175 k-points, spin-polarised, 6 steps): 12 min on 32 vCPUs (Intel Xeon).", "r²SCAN relaxation (12 atoms, 175 k-points, spin-polarised, 7 steps): 8.5 min on 16 vCPUs (Intel Xeon).", "r²SCAN single point with band energies (12 atoms, 432 k-points, bands at 535 k-points, spin-polarised): 2.6 min on 16 vCPUs (Intel Xeon).", "r²SCAN single point with density of states (12 atoms, 96 k-points, 768-point k-mesh for the density of states, spin-polarised): 20 s on 16 vCPUs (AMD EPYC).", "r²SCAN+SOC single point with density of states (12 atoms, 96 k-points, 768-point k-mesh for the density of states): 3.5 min on 16 vCPUs (Intel Xeon).", "Together these used 18 vCPU-hours."]}}